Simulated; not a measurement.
{"formula": "CoWTeO6", "space_group": "P2_12_12", "property": "band gap and magnetic moments under pressure", "method": {"name": "r²SCAN+U+rVV10 (U = 2.3 eV on Co and 3 eV on W), from cells of slightly less and more volume with the shape and atoms relaxed, at 0 K", "program": "dft", "known_error": "In our tests of r²SCAN on nine mostly stiff crystals without moments, the gap's dE/d ln V was on average 1.0 eV from the measured one and its dE/dP 7 meV per GPa, though a soft crystal's error per GPa can be many times that, and those tests say nothing of a magnet's slopes."}, "notes": ["Its molecules, chains or layers are only weakly bound to one another, so the modulus, and any slope per GPa, is rough.", "The slopes leave out spin–orbit coupling, which can change them.", "The remaining notes are on the crystal's structure and ground state.", "In our tests on oxides, the gap in r²SCAN with a U missed measured ones by 0.5 eV on average, and was about as often too wide as too narrow.", "r²SCAN+U+rVV10 can choose the wrong magnetic order, or give one to a crystal that really has none."], "structure": {"cell": {"a": 5.071, "b": 5.213, "c": 8.72}, "sites": [["Co", "2a", 0, 0, 0.0214], ["W", "2b", 0, 0.5, 0.6922], ["Te", "2b", 0, 0.5, 0.2528], ["O", "4c", 0.1613, 0.2894, 0.571], ["O", "4c", 0.2192, 0.6838, 0.1114], ["O", "4c", 0.2464, 0.1883, 0.2025]], "relaxed_in": "r²SCAN+U+rVV10 (U = 2.3 eV on Co and 3 eV on W)", "starting_structure": "a calculated one from the Open Quantum Materials Database"}, "values": {"gap_slope_with_pressure_meV_per_GPa": -34.3, "gap_slope_with_log_volume_eV": 2.36, "least_direct_gap_slope_with_log_volume_eV": 2.7, "log_moment_slope_with_log_volume": 0.04, "hydrostatic_bulk_modulus_GPa": 68.8}, "ground_state": {"method": "r²SCAN+U+rVV10", "program": "dft", "energy_above_hull_meV_per_atom": 57, "band_gap_eV": 3.31, "band_gap_with_spin_orbit_eV": 3.26, "magnetic_order": "antiferromagnetic"}, "notes_on_the_results": {"notes": ["With 2% less and more volume (steps of 0.02 in ln V), and the shape and atoms relaxed, in the same magnetic order, the pressure changes by +1.50 and −1.25 GPa, which is a bulk modulus of 68.8 GPa. Each 1% of volume changes a by 0.13%, b by 0.27% and c by 0.60%.", "The r²SCAN+U+rVV10 gap changes by −51 meV when squeezed and by +44 meV when stretched, so dE/d ln V is 2.36 eV and dE/dP is −34.3 meV per GPa.", "The least direct gap changes by −58 meV when squeezed and by +50 meV when stretched, so its dE/d ln V is 2.70 eV and its dE/dP is −39.2 meV per GPa.", "The integral of the spin density's size, which is 0.33 μB per atom, changes by −0.07% when squeezed and by +0.07% when stretched, so d ln m/d ln V is 0.04."]}, "run_times": {"this_property": ["r²SCAN+U+rVV10 relaxation in a fixed cell, 8 runs (18 atoms, 150 k-points, spin-polarised): from 42 s (2 steps) to 1.7 min (7 steps) on 16 vCPUs (AMD EPYC), summing to 10 min.", "r²SCAN+U+rVV10 single point with band energies, 3 runs (18 atoms, 150 k-points, spin-polarised): from 33 s to 37 s (both of those: bands at 69 k-points) on 16 vCPUs (AMD EPYC), summing to 1.7 min.", "Together these used 3.1 vCPU-hours."]}}